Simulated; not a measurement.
{"formula": "CaMg4Pd15", "space_group": "P4/mmm", "property": "orbital make-up of the electronic states", "method": {"name": "r²SCAN, with Löwdin's projections of the states", "program": "our DFT code", "known_error": "In our tests on 61 crystals, our DFT code and VASP agreed within 0.05 eV on a centre and 1 point on a share nine times in ten, but another choice of orbitals often changes a share by 10 to 60% of itself, and typically moves a centre by 0.1 eV, or by 0.3 for an early metal's d and 0.7 for a metal's p."}, "notes": ["Our DFT code projects the states on free atoms' orbitals, made orthogonal by Löwdin's method, and our own script averages over energy, so counts and shares are approximate.", "A shell's centre is the mean energy of the middle 80% of its filled states, over all its element's atoms, and its marks are the means around their 10% and 90% points. Its count includes its share of the bonds, so a formally empty shell has one too.", "Energies are from the Fermi level, and states are counted down to −12 eV. A shell may have gaps between its marks, so its centre is a mean and needn't be a level. Weight in a distant band can pull a mark far out, and the centre too.", "Densities of states are of both spins, and are converged to about 5%, except beside narrow peaks and in dips. Those at the Fermi level are averaged over about 0.1 eV, so beside a steep edge they take in its tail.", "The rest of the states lies in shells that aren't named, such as most elements' outer s, or in no orbital, as between the atoms. Most metals' empty p shells aren't projected on, so their neighbours' counts and shares take in part of that weight.", "The empty d shell of Ca is projected on for the shares, and not for the counts.", "The d shell of Ca is wide enough to take in part of the neighbours' states, so its weight at the Fermi level can be too high."], "values": {"filled_shells": {"Pd 4d": {"electrons_per_atom": 9.5, "centre_eV": -2.51, "lower_mark_eV": -4.2, "upper_mark_eV": -0.8}}, "states_at_the_fermi_level_per_eV_per_atom": 0.88, "mean_states_per_eV_per_atom_in_ranges_from_the_fermi_level": {"−1.5 to 0 eV": 1.35, "−0.3 to 0 eV": 1.03, "0 to 0.3 eV": 0.65, "0 to 1.5 eV": 0.3}, "shares_at_the_fermi_level_percent": {"Pd 4d": 83, "Ca 3d": 1, "the rest": 16}, "states_at_the_fermi_level_per_eV_per_atom_of_its_element": {"Ca 3d": 0.17, "Pd 4d": 0.96}}, "structure": {"cell": {"a": 3.977, "c": 19.693}, "sites": [["Ca", "1a", 0, 0, 0], ["Mg", "2g", 0, 0, 0.206], ["Mg", "2g", 0, 0, 0.402], ["Pd", "1c", 0.5, 0.5, 0], ["Pd", "2e", 0, 0.5, 0.5], ["Pd", "2h", 0.5, 0.5, 0.2061], ["Pd", "2h", 0.5, 0.5, 0.4022], ["Pd", "4i", 0, 0.5, 0.1086], ["Pd", "4i", 0, 0.5, 0.3042]], "relaxed_in": "r²SCAN", "starting_structure": "a calculated one from the Alexandria database"}, "ground_state": {"method": "r²SCAN", "program": "our DFT code", "energy_above_hull_meV_per_atom": 20, "magnetic_order": "none"}, "notes_on_the_results": {"notes": ["Within 1.5 eV of the Fermi level the density of states, per eV and atom and averaged over about 0.1 eV, is highest (2.56) at −1.45 eV. Within 1.5 eV of the Fermi level it is lowest (0.15) at the upper end of that range."]}, "run_times": {"this_property": ["Our DFT code, r²SCAN single point with density of states, 2 runs (20 atoms, 243 k-points, 1,156-point k-mesh for the density of states): 67 to 69 s each on 16 vCPUs (Intel Xeon).", "Of these, the runs added for the analysis of the shells (methods run: r²SCAN) used 18 vCPU-minutes.", "Of these, the runs added for the analysis of the Fermi level (methods run: r²SCAN) used 18 vCPU-minutes.", "A calculation may also rest on runs that weren't added for it."]}}